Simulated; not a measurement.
{"title": "F₂ breaking its F–F bond, on bare tetragonal SrTiO₃(001), SrO-ended", "sort": "an etchant's dissociation", "process": "chemical etching, by neutral molecules or atoms in a vacuum, with no ions, light or solvent", "equation": "the surface + F₂(g) → 2 F (each on 2 Sr)", "notation": "A star marks an atom that is bound to the rest of the solid, a dot a dangling bond, and (g) one molecule or atom in the gas.", "surface": "bare tetragonal SrTiO₃(001), SrO-ended.", "molecules": ["F₂, fluorine"], "series": [{"series": "A molecule breaks one of its bonds on a bare surface (the surface: bare tetragonal SrTiO₃(001), SrO-ended)", "what_changes": "the etchant", "here": "F₂"}, {"series": "A molecule breaks one of its bonds on a bare surface (the etchant: F₂)", "what_changes": "the surface and its site", "here": "bare tetragonal SrTiO₃(001), SrO-ended"}], "method": {"slab": "The slab was cut from the bulk crystal, with 5 planes, of which the lowest 2 are held. Its back is bare and relaxed. For this record DFT relaxed all but the 40 held atoms of the slab's 96 (Sr₂₄Ti₁₆O₅₆), in a periodic cell of 11.00 by 11.00 Å at 90° (1.21 nm²) that is 25 Å high.", "dft": "Plane-wave PAW DFT, with a cutoff of 570 eV (around which the plane waves fade out), a 2×2 mesh of k-points shifted from Γ by 0.5 and 0.5 of a step, Gaussian smearing of 0.01 eV and a dipole correction. Each gas is one molecule in a box, at the same cutoff. Structures were converged on r²SCAN+rVV10's own forces, to 0.03 eV/Å unless a doubt says otherwise, by our optimiser, in which a learned potential only chooses the next point. Each energy is then a single point with a search for lower electronic states, magnetic ones included. The values in HSE06-D3(BJ), rev-vdW-DF2, RPBE and ωB97M-V are such single points on r²SCAN+rVV10's structures, and not those methods' own minima or saddles. RPBE has no dispersion term, so can put a state that dispersion binds, as it does a large adsorbed molecule, far too high.", "search": "Paths were searched with the potential PET-MAD (PET-MAD-S 1.6, learned from r²SCAN without spin), with D3(BJ) added. From 1 choice of reacting atoms it relaxed 80 poses with the bonds half made, tried to climb from 16 of them to saddles, and drove the bonds from 10 other starts, and found 10 paths, repeats included. One of the lowest paths was then tried in DFT. A lower path, or another reaction altogether, may exist. Any barrier between the gas and the path's start wasn't searched for in DFT. Beside those counts, a second search from 40 new starts, with another learned potential, offered DFT no further path. The lowest product was sought from poses of the whole gas, and then by 630 relaxations in another learned potential, with the fragments set down at random sites or as in like cases' products. DFT relaxed 4 of the forms that those searches gave. The times that are listed leave out those searches' runs on the potentials.", "zero_point_terms": "They are harmonic, from the vibrations of 8 atoms at and around the reacting bonds, with all the others held.", "warnings": "The optimiser's points go through the program's interface for dynamics, which can warn of a trajectory's energy whenever the search jumps to an unrelated structure. A real change of electronic state at a given structure shows against its single point, and is then listed as a doubt."}, "known_errors": ["This sort of step hasn't been checked against measurements. Where 17 saddles from the same search were set against experiments, mostly for small molecules on silicon and metals, r²SCAN+rVV10's energy from the gas was off by 0.38 eV on average (70% of their mean size), and too low in 16.", "In a random 44 steps with a whole barrier, a harder search from another seed moved that by a mean 0.04 eV (3%), and lowered no highest saddle by over 0.05 eV, but in two it found only a barrier 0.3 or 0.5 eV (5 or 48%) higher. Of eight with a partial or stray path, it lowered one by 1.05 eV (75% of those barriers' mean). Of 11 with no barrier, it gave a saddle in one. ", "Energies are electronic ones, extrapolated to no smearing, with no zero-point, thermal or entropy terms and no spin–orbit coupling. They hold for this slab and coverage, and the slab's size wasn't varied for this case."], "doubts": ["This slab is the plain cut of the crystal's low-temperature form, and leaves out any reconstruction of the real face.", "Some of these results are doubtful; see the notes after them."], "reacting_bonds": {"mechanism_searched": "One F–F bond parts. The halves were drawn towards open atoms of the surface, but are free to end anywhere, or to part further.", "site_and_mechanism": "with F drawn to Sr and F to O", "bonds_to_break": ["F97–F98"], "pairs_that_the_search_drew_together": ["Sr81–F97", "O89–F98"]}, "outcome": "No barrier was found along this path. DFT followed it downhill to the reacted state. It starts 0.83 eV below the reactants apart, with the gas's nearest atom 2.9 Å from one of the surface's. The lowest product found with no halogen in an anion's site and no new bond between anions is another form of 2 F (each on 2 Sr), which leaves two unpaired electrons on the surface's anions. DFT also met a lower product, in which the surface's O68 and O89 have bonded, for a reaction energy of -5.02 eV in r²SCAN+rVV10.", "values": [{"quantity": "barrier from the path's start to its end", "definition": "No saddle was found, in r²SCAN+rVV10. The other methods didn't test that.", "eV": {"r²SCAN+rVV10": 0.0}}, {"quantity": "reaction energy", "definition": "The energy of the path's end less that of the reactants apart. It's negative where the step releases energy. The product is the minimum in which this path ends, and may not be the lowest.", "eV": {"r²SCAN+rVV10": -4.6, "HSE06-D3(BJ)": -4.2, "rev-vdW-DF2": -4.28, "RPBE": -4.14, "ωB97M-V": -4.04}, "agreement": "The slab's 4 methods with dispersion agree on the sign, and span 0.56 eV, or 12% of r²SCAN+rVV10's value. RPBE, without dispersion, has the same sign as r²SCAN+rVV10.", "zero_point_term_to_add_eV": {"r²SCAN+rVV10": 0.02}}, {"quantity": "reaction energy to the lowest product found", "definition": "The energy of the same bond's splitting, to the lowest product of a separate search over sites and conformers, which a learned potential proposed and DFT relaxed. No path to that product was calculated. This case's series take this value. In it F97 is bonded to Sr86 and Sr82; F98 is bonded to Sr87 and Sr84.", "eV": {"r²SCAN+rVV10": -4.71, "HSE06-D3(BJ)": -4.31, "rev-vdW-DF2": -4.41, "RPBE": -4.29}, "agreement": "The slab's 3 methods with dispersion agree on the sign, and span 0.40 eV, or 8% of r²SCAN+rVV10's value. RPBE, without dispersion, has the same sign as r²SCAN+rVV10."}], "states": {"about": "All of these are r²SCAN+rVV10's, unless a key names another method. An atom's number is its place in the cell, and a bonded neighbour is any atom within about 1.3 times the sum of the covalent radii, which at a saddle can be a mere contact. Energies count from the surface before the step, with any arriving gas far away. Atoms' moments are Hirshfeld's. A slab's gap and edges are those of the whole thin slab at its k-points, surface states and underside included, so they aren't the material's own. Those points omit Γ, so they can overstate even the slab's gap, and serve only to compare states. Where a molecule has no bound empty level, its LUMO is a state of its box. The dipole is the whole cell's, and is positive where its positive end is on top.", "in_order": [{"state": "the surface before the step", "is": "a minimum", "bonded_neighbours_Å": {"Sr81": "8 O at 2.56 to 2.76", "O89": "Ti57 1.92, Sr83 2.75, Sr86 2.76, Sr85 2.76, Sr81 2.76"}, "bader_charges_e": {"Sr81": 1.61, "O89": -1.39}, "gap_eV": {"r²SCAN+rVV10": 2.74, "HSE06-D3(BJ)": 3.88}, "band_edges_from_the_vacuum_eV": {"r²SCAN+rVV10": {"highest_filled": -4.13, "lowest_empty": -1.4}, "HSE06-D3(BJ)": {"highest_filled": -4.77, "lowest_empty": -0.89}}, "dipole_e_Å": 0.0}, {"state": "the arriving gas", "is": "a molecule of F₂", "lengths_Å": {"F97–F98": 1.4}, "bonded_neighbours_Å": {"F97": "F98 1.40", "F98": "F97 1.40"}, "bader_charges_e": {"F97": 0.0, "F98": 0.0}, "homo_lumo_gap_eV": {"r²SCAN+rVV10": 4.73, "HSE06-D3(BJ)": 7.19}}, {"state": "the path's start", "is": "no minimum, but the point from which DFT's free relaxation began, as the potential's search placed it", "energy_eV": -0.83, "lengths_Å": {"F97–F98": 2.02, "Sr81–F97": 4.44, "O89–F98": 3.61}, "other_bonds_since_the_reactants": "Sr81–F98 formed, and O77–Sr81 parted"}, {"state": "the path's end", "is": "a minimum", "energy_eV": -4.6, "lengths_Å": {"F97–F98": 3.63, "Sr81–F97": 2.37, "O89–F98": 3.0}, "bonded_neighbours_Å": {"Sr81": "F98 2.37, F97 2.37, O69 2.60, O74 2.71, O89 2.77, O66 2.93, O94 3.02, O91 3.09", "O89": "Ti57 1.83, Sr83 2.51, Sr85 2.71, Sr86 2.73, Sr81 2.77", "F97": "Sr85 2.35, Sr81 2.37", "F98": "Sr86 2.35, Sr81 2.37"}, "bader_charges_e": {"Sr81": 1.67, "O89": -1.28, "F97": -0.81, "F98": -0.81, "sum over the atoms from the gas": -1.63}, "moments_muB": {"cell": 2.0, "O93": 0.69, "O94": 0.68, "O78": 0.2, "O65": 0.19}, "gap_eV": {"r²SCAN+rVV10": 1.22, "HSE06-D3(BJ)": 2.41}, "dipole_e_Å": -0.74, "other_bonds_since_the_reactants": "Sr81–F98, Sr85–F97 and Sr86–F98 formed, and O77–Sr81 parted"}]}, "structures": {"about": "Positions in Å of the reacting groups and the atoms that hold them, with the vacuum along +z. The minima and saddles are r²SCAN+rVV10's. The slab is periodic in its plane, so two bonded atoms may be printed a cell apart.", "the path's start": "Ti57 11.01 0.00 11.95; Sr81 13.53 -0.02 14.19; Sr83 8.25 0.01 13.71; Sr85 10.96 2.74 13.78; Sr86 10.96 -2.75 13.76; O89 10.96 -0.03 13.83; F97 11.16 0.83 17.84; F98 12.74 -0.06 16.97", "the path's end": "Ti57 10.97 0.00 11.95; Sr81 13.48 -0.09 14.07; Sr83 8.22 -0.02 13.65; Sr85 10.98 2.69 13.80; Sr86 10.91 -2.74 13.82; O89 10.73 -0.01 13.76; F97 12.58 1.76 15.25; F98 12.52 -1.87 15.29"}, "notes_on_the_results": {"doubts": ["The program warned of the electronic state or energy of the lowest product (changed order).", "The total spin changes between the reactants apart and the path's start. The crossing between the spin states wasn't calculated, and may lie higher or slow the step."]}, "run_times": ["search for the step's paths with the learned potential PET-MAD and D3(BJ) (98 atoms): 861 s on 16 vCPUs (AMD EPYC).", "starts for a second search with the learned potential PET-MAD and D3(BJ) (98 atoms): 522 s on 8 vCPUs (AMD EPYC).", "searches for saddles and their ends with a learned potential, and not DFT (98 atoms): 27 s on one shared H100.", "r²SCAN+rVV10 relaxation, with the learned potential PET-MAD choosing the steps, 8 runs (96 to 98 atoms): 88 to 2,557 s each on 16 vCPUs (AMD EPYC 9755, Intel Xeon 6975P-C).", "r²SCAN+rVV10 single point, with a search for lower electronic states, 12 runs (96 to 98 atoms): 232 to 2,461 s each on 16 vCPUs (AMD EPYC, AMD EPYC 9755, Intel Xeon, Intel Xeon 6975P-C).", "r²SCAN+rVV10 relaxation of a molecule in the DFT code, with the learned potential PET-MAD choosing the steps (2 atoms): 16 s on 8 vCPUs (AMD EPYC).", "r²SCAN+rVV10 single point of a molecule in the DFT code, with a search for lower electronic states (2 atoms): 18 s on 8 vCPUs (AMD EPYC).", "r²SCAN+rVV10 search for saddles and their ends in the DFT code, with the learned potential PET-MAD choosing the steps, 2 runs (98 atoms): 1,181 to 5,986 s each on 16 vCPUs (Intel Xeon).", "rev-vdW-DF2 single point, with a search for lower electronic states, 3 runs (96 to 98 atoms): 112 to 509 s each on 16 vCPUs (AMD EPYC, AMD EPYC 9755, Intel Xeon 6975P-C).", "RPBE single point, with a search for lower electronic states, 3 runs (96 to 98 atoms): 116 to 381 s each on 16 vCPUs (AMD EPYC, Intel Xeon 6975P-C).", "HSE06-D3(BJ) single point, with a search for lower electronic states, 2 runs (98 atoms): 28 to 35 s each on one H100.", "rev-vdW-DF2 single point of a molecule in the DFT code, with a search for lower electronic states (2 atoms): 8 s on 8 vCPUs (AMD EPYC).", "RPBE single point of a molecule in the DFT code, with a search for lower electronic states (2 atoms): 5 s on 8 vCPUs (AMD EPYC).", "HSE06-D3(BJ) single point of a molecule in the DFT code, with a search for lower electronic states (2 atoms): 14 s on 8 vCPUs (AMD EPYC).", "ωB97M-V single point of a molecule in the DFT code, with a search for lower electronic states (2 atoms): 33 s on 8 vCPUs (AMD EPYC).", "HSE06-D3(BJ) single point, with a search for lower electronic states (96 atoms): 1,374 s on 16 vCPUs (AMD EPYC).", "a run of the DFT code that needed more memory (96 atoms): 5,654 s on 16 vCPUs (Intel Xeon).", "ωB97M-V single point, with a search for lower electronic states (96 atoms): 2,396 s on 32 vCPUs (Intel Xeon).", "ωB97M-V single point, with a search for lower electronic states (98 atoms): 94 s on one H100.", "r²SCAN+rVV10 force constants by finite differences in the DFT code, 2 runs (96 to 98 atoms): 1,086 to 5,801 s each on 16 vCPUs (AMD EPYC 9755, Intel Xeon).", "r²SCAN+rVV10 force constants by finite differences in the DFT code (2 atoms): 20 s on 8 vCPUs (AMD EPYC)."]}